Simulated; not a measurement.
{"formula": "HfIr3Zn2", "space_group": "Cmmm", "property": "optical response and colour of a metal", "method": {"name": "r²SCAN", "program": "dft", "known_error": "In our tests on 21 metals, its reflectance near 633 nm missed the measured one by 4 percentage points in the median, but by 19 to 28 in copper, TiN and AuAl₂, and in an earlier test by 38 in VN."}, "notes": ["The spectrum is that of independent particles, without local fields or spin–orbit coupling. The free electrons' damping isn't calculated, but taken as 0.1 eV. The transitions between bands are smeared by 0.1 eV, and their lifetimes, which would smooth peaks and dips, are left out.", "A reflectance is a flat surface's at normal incidence, and the colour is that of its mirror reflection in daylight. They and ε are means over polarisations. The film is free-standing and has that mean ε, and the sunlight is AM1.5G. The sphere is far smaller than the wavelength, and a value for a range is a mean over photon energy.", "The lowest plasmon is taken as the first energy at which ε₁ rises through zero with an ε₂ under 2, or under 5 if that zero is sharp. The strongest peak of energy loss can lie far higher. Over 8 eV ε₁ often grazes zero, so the plasmon can be many eV wide, and another zero could have counted. Its energy hasn't been tested against measurement."], "structure": {"cell": {"a": 4.396, "b": 13.164, "c": 6.12}, "sites": [["Hf", "4i", 0, 0.1607, 0], ["Ir", "4k", 0, 0, 0.2665], ["Ir", "8n", 0, 0.3346, 0.2606], ["Zn", "2b", 0.5, 0, 0], ["Zn", "2c", 0.5, 0, 0.5], ["Zn", "4j", 0, 0.1697, 0.5]], "relaxed_in": "r²SCAN", "starting_structure": "a calculated one from the Alexandria database"}, "values": {"unscreened_plasma_energy_of_free_electrons_eV": 4.66, "least_unscreened_plasma_energy_over_polarisations_eV": 4.36, "polarisation_of_plasmon_and_onset": "along a", "lowest_plasmon_eV": 18.91, "interband_onset_eV": null, "reflectance_percent": {"450 nm": 48, "550 nm": 48, "633 nm": 48, "650 nm": 49}, "permittivity_at_633_nm": {"ε1": 5.9, "ε2": 17}, "interband_ε2": {"0.5 eV": 27, "0.75 eV": 25, "1 eV": 23, "1.25 eV": 23, "1.5 eV": 22, "2 eV": 17, "3 eV": 15, "5 eV": 12}, "colour_CIELAB": {"L*": 74, "a*": 1, "b*": 0, "C*": 1}, "sunlight_absorbed_by_an_opaque_piece_percent": 47, "daylight_through_a_10_nm_film_percent": 25, "width_of_hyperbolic_range_eV": 0.0, "absorption_of_a_small_sphere_in_water_um2_per_um3": {"400 to 700 nm": 12, "700 to 1350 nm": 5.8}, "mean_interband_ε2_from_800_to_2500_nm": 24}, "ground_state": {"method": "r²SCAN", "program": "dft", "energy_above_hull_meV_per_atom": 23, "magnetic_order": "none"}, "notes_on_the_results": {"notes": ["The free electrons' plasma energy is 4.66 eV (4.9 along a, 4.7 along b and 4.4 along c). The plasmon is given for light polarised along a, where the crystal conducts best. That polarisation's ε₁ first rises through zero at 1.16 eV, but with an ε₂ of 25 that is too damped to count as a plasmon. The lowest zero that is sharp, or has little loss, is the plasmon at 18.91 eV.", "For light polarised along a, the ε₂ of the transitions between bands is already over 1 at 0.3 eV, the lowest energy that is looked at, so no onset is given. A clear window, in which it stays under 1 just above the plasmon, is looked for only where the plasmon lies under 5 eV.", "The absorption of a small sphere of it in water has no strong, clear peak between 0.5 and 5 eV, but rises to 39 μm² per μm³ by 5 eV. The sphere's plasmon needs ε₁ near −3.5 and a small ε₂.", "From 4.52 eV to 5.27 eV, ε₁ is negative for one polarisation and positive for another, and that is the widest of several such stretches. But to count as hyperbolic it has to be larger in size than ε₂ in both, and no such range is 0.05 eV wide. Within that stretch it comes nearest at 5.01 eV, where ε is −2.1 + 12i along a, 0.45 + 13i along b and 2.2 + 13i along c."]}, "run_times": {"this_property": ["r²SCAN single point with independent-particle optics (12 atoms, 320 k-points, 80-point k-mesh for the optics, 197 bands, k·p interpolation between the k-points): 2.2 min on 4 vCPUs (AMD EPYC)."]}}